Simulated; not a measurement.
{"formula": "AgCd2GaSe2S2", "space_group": "Cm", "property": "relaxed structure and formation energy", "method": {"name": "r²SCAN+rVV10", "program": "dft", "known_error": "On compounds with a large volume per atom in our tests, it missed measured formation enthalpies by 0.06 eV per atom and volumes by 1.7% on average. Its competing phases and elements may have used one too. Put on one zero, their energies agreed within 0.13 meV per atom in nine of ten, but about one magnetic run in fifty ended in another state."}, "notes": ["A learned potential took the relaxation's first steps, and DFT finished it. No distortion of lower symmetry was looked for, except any that an order of spins or orbitals brings, so the crystal may be unstable against one.", "The hull is built from a list of measured and predicted phases of these elements, in the same method. Most of those were relaxed by a learned potential and then loosely by DFT, which in a few left the potential's cell as it was.", "In our tests the cohesive energies of 22 transition metals missed by 0.4 eV per atom on average, and a compound carries its elements' errors in proportion.", "A label such as Cd1 counts that element's sites, in the structure's order.", "The relaxed crystal is itself among the listed phases, one from the Materials Project.", "r²SCAN+rVV10 puts Cu's and Ag's filled d levels too high, so such a compound's gap is typically 0.6 to 1.1 eV too narrow, and can close."], "caution": "Some of these results are doubtful; see the notes after them.", "values": {"formation_energy_eV_per_atom": -0.59, "energy_above_hull_meV_per_atom": 84, "cohesive_energy_eV_per_atom": 3.14, "band_gap_eV": 0.4, "gap_is_direct": true, "least_direct_gap_eV": 0.4, "density_g_per_cm3": 5.26, "volume_Å3_per_atom": 24.64, "magnetic_order": "none", "dimensions_of_bonding": 3, "is_polar": true, "nearest_neighbours_Å": {"Ga–S": 2.24, "Ga–Se": 2.42, "Cd–S": 2.52, "Cd–Se": 2.54, "Ag–S": 2.55}, "neighbours": {"Ag": "3 S (2 at 2.55 and 1 at 2.59 Å) and 1 Se at 2.66 Å [AgS₃Se, with angles of 98, 104, 105 and 121°]", "Cd1 and Cd2": "1 S at 2.52 to 2.55 Å and 3 Se at 2.54 to 2.71 Å [CdSSe₃ tetrahedron, angles 97 to 124°]", "Ga": "3 S (1 at 2.24 and 2 at 2.43 Å) and 1 Se at 2.42 Å [GaS₃Se tetrahedron, angles 104 to 115°]", "Se1": "1 Ga at 2.42 Å and 3 Cd (2 at 2.64 and 1 at 2.71 Å)", "Se2": "3 Cd (1 at 2.54 and 2 at 2.56 Å) and 1 Ag at 2.66 Å", "S1": "2 Ga at 2.43 Å, 1 Cd at 2.55 Å and 1 Ag at 2.59 Å", "S2": "1 Ga at 2.24 Å, 1 Cd at 2.52 Å and 2 Ag at 2.55 Å"}, "shortest_distances_of_other_pairs_Å": {"Ag–Cd": 3.63, "Cd–Ga": 3.88, "Cd–Cd": 3.92}, "lowest_mixture_of_other_formulas": [{"formula": "CdSe", "space_group": "P6_3mc", "share_of_atoms": 0.5, "formation_energy_eV_per_atom": -0.726, "structure_is_from": "the Materials Project"}, {"formula": "AgGaS2", "space_group": "I-42d", "share_of_atoms": 0.5, "formation_energy_eV_per_atom": -0.622, "structure_is_from": "the Materials Project"}], "energy_above_that_mixture_meV_per_atom": 84}, "structure": {"cell": {"a": 14.988, "b": 4.046, "c": 7.223, "beta": 115.86}, "sites": [["Ag", "2a", 0, 0, 0], ["Cd", "2a", 0.2117, 0, 0.882], ["Cd", "2a", 0.7344, 0, 0.4397], ["Ga", "2a", 0.4801, 0, 0.4591], ["Se", "2a", 0.3009, 0, 0.2993], ["Se", "2a", 0.8032, 0, 0.8294], ["S", "2a", 0.024, 0, 0.6654], ["S", "2a", 0.5487, 0, 0.2384]], "relaxed_in": "r²SCAN+rVV10", "before_relaxation": {"source": "a calculated one from the Alexandria database", "space_group": "Cm", "cell": {"a": 15.267, "b": 4.132, "c": 7.311, "beta": 116.11}, "sites": [["Ag", "2a", 0, 0, 0], ["Cd", "2a", 0.2167, 0, 0.8692], ["Cd", "2a", 0.7382, 0, 0.4249], ["Ga", "2a", 0.4855, 0, 0.4573], ["Se", "2a", 0.3057, 0, 0.2906], ["Se", "2a", 0.8055, 0, 0.816], ["S", "2a", 0.0288, 0, 0.6651], ["S", "2a", 0.552, 0, 0.2328]]}}, "notes_on_the_results": {"notes": ["With a gap as narrow as this crystal's, r²SCAN+rVV10 can put the wrong valley lowest, as it does in Ge.", "Through its 1 Se and 3 S, Ag shares corners with 2 Ag (Ag–S–Ag 105°), 6 Cd and 4 Ga. Through its 3 Se and 1 S, each Cd shares corners with 3 Ag, 6 Cd (Cd–Se–Cd 100 to 110°) and 3 Ga. Through its 1 Se and 3 S, Ga shares corners with 4 Ag, 6 Cd and 2 Ga (Ga–S–Ga 113°).", "The formation energy is relative to fcc Ag, hcp Cd, α-Ga, trigonal Se and orthorhombic S₈.", "Learned potentials relaxed some other structures of this formula and put them higher, and DFT didn't calculate them, so one may still be lower. The nearest is in space group Pm, and is estimated to lie about 30 meV per atom higher.", "No moments survive from a start with parallel spins.", "The band gap is direct, at Γ."]}, "run_times": {"relaxation_and_ground_state": ["The learned potential PET-MAD, first guess at the structure, which DFT may not use (8 atoms): 11 s on 4 vCPUs (AMD EPYC).", "r²SCAN+rVV10 single point, 3 runs (8 atoms): from 18 s (48 k-points, spin-polarised) to 25 s (200 k-points) on 4 vCPUs (AMD EPYC), summing to 67 s.", "r²SCAN+rVV10 relaxation (8 atoms, 96 k-points, 7 steps): 13 s on 16 vCPUs (AMD EPYC).", "r²SCAN+rVV10 single point with band energies (8 atoms, 135 k-points, bands at 204 k-points): 18 s on 16 vCPUs (AMD EPYC).", "r²SCAN+rVV10 single point with band energies (8 atoms, 135 k-points, bands at 5 k-points): 15 s on 4 vCPUs (AMD EPYC).", "Together these used 14 vCPU-minutes."]}}